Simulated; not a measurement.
{"formula": "Mg3Pt4Si2", "space_group": "C2/m", "property": "optical response and colour of a metal", "method": {"name": "r²SCAN", "program": "dft", "known_error": "In our tests on 21 metals, its reflectance near 633 nm missed the measured one by 4 percentage points in the median, but by 19 to 28 in copper, TiN and AuAl₂, and in an earlier test by 38 in VN."}, "notes": ["The spectrum is that of independent particles, without local fields or spin–orbit coupling. The free electrons' damping isn't calculated, but taken as 0.1 eV. The transitions between bands are smeared by 0.1 eV, and their lifetimes, which would smooth peaks and dips, are left out.", "A reflectance is a flat surface's at normal incidence, and the colour is that of its mirror reflection in daylight. They and ε are means over polarisations. The film is free-standing and has that mean ε, and the sunlight is AM1.5G. The sphere is far smaller than the wavelength, and a value for a range is a mean over photon energy.", "The lowest plasmon is taken as the first energy at which ε₁ rises through zero with an ε₂ under 2, or under 5 if that zero is sharp. The strongest peak of energy loss can lie far higher. Over 8 eV ε₁ often grazes zero, so the plasmon can be many eV wide, and another zero could have counted. Its energy hasn't been tested against measurement."], "structure": {"cell": {"a": 9.71, "b": 4.219, "c": 8.117, "beta": 119.19}, "sites": [["Mg", "2a", 0, 0, 0], ["Mg", "4i", 0.3564, 0, 0.3107], ["Pt", "4i", 0.0744, 0, 0.3896], ["Pt", "4i", 0.274, 0, 0.9115], ["Si", "4i", 0.3367, 0, 0.6697]], "relaxed_in": "r²SCAN", "starting_structure": "a calculated one from the Alexandria database"}, "values": {"unscreened_plasma_energy_of_free_electrons_eV": 5.59, "least_unscreened_plasma_energy_over_polarisations_eV": 4.64, "polarisation_of_plasmon_and_onset": "in the direction in which the crystal conducts best", "lowest_plasmon_eV": 17.25, "interband_onset_eV": null, "reflectance_percent": {"450 nm": 56, "550 nm": 64, "633 nm": 66, "650 nm": 66}, "permittivity_at_633_nm": {"ε1": -11, "ε2": 19}, "interband_ε2": {"0.5 eV": 60, "0.75 eV": 64, "1 eV": 41, "1.25 eV": 31, "1.5 eV": 23, "2 eV": 18, "3 eV": 9.4, "5 eV": 5.9}, "plasmonic_quality_−ε1/ε2_at_633_nm": 0.56, "colour_CIELAB": {"L*": 84, "a*": 0, "b*": 6, "C*": 6}, "sunlight_absorbed_by_an_opaque_piece_percent": 32, "daylight_through_a_10_nm_film_percent": 27, "width_of_hyperbolic_range_eV": 0.0, "absorption_of_a_small_sphere_in_water_um2_per_um3": {"400 to 700 nm": 20, "700 to 1350 nm": 4.2}, "mean_interband_ε2_from_800_to_2500_nm": 43}, "ground_state": {"method": "r²SCAN", "program": "dft", "energy_above_hull_meV_per_atom": 78, "magnetic_order": "none"}, "notes_on_the_results": {"notes": ["The free electrons' plasma energy is 5.59 eV (6.6 along b, 5.4 at 48° from c and 4.6 at 18° from a). The plasmon is given for light polarised in the direction in which the crystal conducts best. That polarisation's ε₁ first rises through zero at 7.67 eV, but with an ε₂ of 3.5 that is too damped to count as a plasmon. With such a loss a zero counts only if its width is under a fifth of its energy, and this one's width is 4.60 eV. The lowest zero that is sharp, or has little loss, is the plasmon at 17.25 eV.", "For light polarised in the direction in which the crystal conducts best, the ε₂ of the transitions between bands is already over 1 at 0.3 eV, the lowest energy that is looked at, so no onset is given. A clear window, in which it stays under 1 just above the plasmon, is looked for only where the plasmon lies under 5 eV.", "At 633 nm, depending on the polarisation, the reflectance runs from 60 to 70%, a contrast of 9 points by the unrounded values.", "The absorption of a small sphere of it in water has no strong, clear peak between 0.5 and 5 eV, but rises to 80 μm² per μm³ by 5 eV. The sphere's plasmon needs ε₁ near −3.5 and a small ε₂.", "From 6.35 eV to 8 eV, the highest that is looked at, ε₁ is negative for one polarisation and positive for another, and that is the widest of several such stretches. But to count as hyperbolic it has to be larger in size than ε₂ in both, and no such range is 0.05 eV wide. Within that stretch it comes nearest at 6.88 eV, where ε is −0.58 + 4.2i along b and 0.54 + 4.2i at 54° from c."]}, "run_times": {"this_property": ["r²SCAN single point with independent-particle optics (9 atoms, 400 k-points, 200-point k-mesh for the optics, 121 bands, k·p interpolation between the k-points): 2.1 min on 4 vCPUs (AMD EPYC)."]}}